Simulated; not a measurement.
{"formula": "Mg2Pd4CuSb", "space_group": "R-3m", "property": "Bader charges", "method": {"name": "r²SCAN, with Bader's analysis of the density", "program": "our DFT code", "known_error": "In our tests on over 100 crystals, our DFT code's and VASP's mean charges of an element differed by 0.01 e in the median, and by about 0.3 e at most, in perchlorates, where our DFT code's match a calculation with all the electrons."}, "notes": ["Sites are numbered by element in the order of the structure's list, and are given only where an element's atoms differ by 0.05 e or more.", "A Bader charge is not an oxidation state: in a salt it's usually smaller, and in an alloy it also counts how the atoms share the space.", "Our own script averages the atoms' charges, and gives any maximum of the density on a bond between two like atoms of a non-metal or metalloid to those atoms.", "Electrons between the atoms, as in an electride, count as an atom's unless the density has a maximum there.", "The values leave out spin–orbit coupling."], "structure": {"cell": {"a": 4.436, "c": 22.037}, "sites": [["Mg", "6c", 0, 0, 0.2557], ["Pd", "6c", 0, 0, 0.1213], ["Pd", "6c", 0, 0, 0.374], ["Cu", "3a", 0, 0, 0], ["Sb", "3b", 0, 0, 0.5]], "relaxed_in": "r²SCAN", "starting_structure": "a calculated one from the Alexandria database"}, "values": {"mean_charges_e": {"Mg": 1.61, "Pd": -0.84, "Cu": 0.04, "Sb": 0.12}, "charges_of_unlike_sites_e": {"Pd1": -0.8, "Pd2": -0.89}, "mean_basin_volumes_Å3": {"Mg": 5.4, "Pd": 20.3, "Cu": 13.2, "Sb": 20.1}}, "ground_state": {"method": "r²SCAN", "program": "our DFT code", "energy_above_hull_meV_per_atom": 46, "magnetic_order": "none"}, "run_times": {"this_property": ["Our DFT code, r²SCAN single point with Bader charges (8 atoms, 864 k-points): 27 s on 4 vCPUs (AMD EPYC)."]}}